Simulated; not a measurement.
{"formula": "NaRu2(P2O7)2", "space_group": "P-1", "property": "band gap", "method": {"name": "HSE06, without phonons or spin–orbit coupling", "program": "dft", "known_error": "In our tests HSE06 and r²SCAN disagreed on which magnets are half-metals, as on Co₂MnSi and Co₂FeSi, and we have no test of one spin's gap against measurement."}, "notes": ["HSE06 exaggerates a metal's splitting of the spins, and can make a half-metal of one that really has no such gap, or no moments.", "The calculation keeps the crystal's symmetry, so it could miss a gap that needs orbitals or charges to order, or atoms to pair.", "Spin–orbit coupling, which is left out, can open a gap in a partly filled 4d or 5d shell.", "The remaining notes are on the crystal's structure and ground state.", "Without a U, r²SCAN can turn an insulating oxide or halide with moments into a metal.", "r²SCAN can give a metal moments that are too large, or that the real one lacks, and can choose the wrong order."], "caution": "The crystal's structure or ground state is in some doubt; see the notes after the results.", "values": {"band_gap_eV": 0.0, "gap_of_one_spin_eV": 3.87}, "structure": {"cell": {"a": 4.797, "b": 7.027, "c": 7.914, "alpha": 91, "beta": 92.28, "gamma": 106.51}, "sites": [["Na", "1a", 0, 0, 0], ["Ru", "1b", 0, 0, 0.5], ["Ru", "1e", 0.5, 0.5, 0], ["P", "2i", 0.0298, 0.6259, 0.7562], ["P", "2i", 0.3797, 0.7667, 0.3002], ["O", "2i", 0.1161, 0.8046, 0.6487], ["O", "2i", 0.1187, 0.3329, 0.0844], ["O", "2i", 0.1812, 0.9031, 0.2987], ["O", "2i", 0.1958, 0.5484, 0.3506], ["O", "2i", 0.2971, 0.5563, 0.7955], ["O", "2i", 0.3796, 0.1873, 0.5622], ["O", "2i", 0.4811, 0.7565, 0.12]], "relaxed_in": "r²SCAN", "starting_structure": "a calculated one from the Materials Project"}, "ground_state": {"method": "r²SCAN", "program": "dft", "energy_above_hull_meV_per_atom": 0, "band_gap_eV": 0.0, "magnetic_order": "ferromagnetic"}, "notes_on_the_results": {"notes": ["The bands touch, cross or nearly do, so any gap is under 0.05 eV.", "The band edges aren't followed once the gap has closed, so how far the bands overlap or have crossed is unknown.", "It is a half-metal in HSE06: the majority spin has a gap of 3.87 eV, with the Fermi level about 1.4 eV above the gap's lower edge.", "In r²SCAN it is a half-metal too.", "The remaining notes are on the crystal's structure and ground state.", "The crystal's relaxation began in space group P1 with 21 atoms in the primitive cell, and ended within 0.03 Å of the higher symmetry of space group P-1.", "The ground state leaves out spin–orbit coupling, which is strong on Ru, and can change or remove the moments, and with them the order and any gap."]}, "run_times": {"this_property": ["HSE06 single point with band energies, 4 runs (21 atoms, 72 k-points, spin-polarised): from 3.8 min (bands at 14 k-points) to 4.6 min (bands at 12 k-points) on 16 vCPUs (Intel Xeon), summing to 17 min.", "PBEsol+U single point, 6 runs (21 atoms, 12 k-points, spin-polarised): 15 to 26 s each on 4 vCPUs (Intel Xeon), summing to 2.1 min.", "PBEsol+U search for the lowest filling of the orbitals (21 atoms, 12 k-points, spin-polarised, light settings): 3.6 min on 4 vCPUs (Intel Xeon).", "PBEsol+U single point (21 atoms, 12 k-points, spin-polarised): 34 s on 4 vCPUs (Intel Xeon).", "Together these used 5.0 vCPU-hours."]}}